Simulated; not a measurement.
{"material": "amorphous SiO₂/largely crystalline HfO₂ with an oxide layer of 50% Bi and 50% Zr", "family": "dipole layers between amorphous silica and largely crystalline hafnia", "design": {"dopant": "Bi", "codopant": "Zr", "share": 50}, "added_cations_1e14_per_cm2": {"Bi": 3.63, "Zr": 3.63}, "method": "Learned potentials made this structure. NEP89 quenched the two films, and PET-MAD relaxed them, and then, with every mass set to 25 u, melted the middle of the stack at 5000 K, held it at 3200 K for 4.5 ps, cooled it to 1400 K in 9 ps and then to 100 K, and relaxed it. r²SCAN at 500 eV (PAW, Γ point, dipole correction) then relaxed it for up to 12 steps, towards 0.12 eV/Å. Atoms tagged 0 stayed where the potentials put them, and those tagged 2 moved as one body. The undoped stacks' and crystalline oxides' values were calculated beforehand in the DFT code, with the same PAW files. A threshold shift is the vacuum step of a blank, which is the same stack with a layer of HfO₂, less this stack's.", "check_against_measurements": "This method missed its check: for six elements, differences between mean shifts were 0.32 V off, where 0.25 was allowed and predicting no change gives 0.44. That supports a large change's direction, and not its size. The other quantities are unchecked. No measured shift was compared for Bi. No measured shift was compared for Zr.", "limits": "There is no silicon channel, gate metal or fixed charge, and the layer was put at the interface by hand. The potentials have no explicit long-range electrostatics. PET-MAD's energies favour large dipoles more than r²SCAN's do, so it probably exaggerates differences between layers. The slab's free faces can set its gap. The melt's height is fixed by an assumed volume for each oxide, which the added thickness mostly repeats.", "note": "This is one small glass. Its step scatters from glass to glass by 0.6 to 1.2 V, depending on the layer, so only the mean of many is a prediction. A state's shares are as the DFT code divides it among the atoms, and another division would give other shares.", "zero_of_the_shifts": "The blank only adds HfO₂ to HfO₂, which should shift nothing, yet its vacuum step lies 0.26 ± 0.05 V from that of the stack with no layer, for an unknown cause. So the zero of these shifts is unsure by about that much, and those from the blank were mostly more negative than the measured ones.", "threshold_shift_of_all_cells_V": {"mean": -0.333, "standard_error": 0.068, "cells": 127, "mean_from_the_stack_with_no_layer": -0.069}, "r2SCAN": {"vacuum_step_hafnia_less_silica_eV": -1.539, "slab_gap_eV": 4.093, "highest_filled_state_shares": {"O": 0.77, "Si": 0.01, "Hf": 0.02, "Bi": 0.19, "Zr": 0.01}, "lowest_empty_state_shares": {"O": 0.44, "Si": 0.03, "Hf": 0.05, "Bi": 0.4, "Zr": 0.07}, "threshold_shift_V": -0.252, "largest_force_left_eV_per_angstrom": 0.105, "dopants": {"Bi": {"effective_coordination_number": 4.52, "oxygen_bond_angstrom": 2.239, "share_of_its_oxygens_on_Si": 0.53, "share_of_its_oxygens_on_Hf": 0.33}, "Zr": {"effective_coordination_number": 5.05, "oxygen_bond_angstrom": 2.065, "share_of_its_oxygens_on_Si": 0.39, "share_of_its_oxygens_on_Hf": 0.56}}, "Si_O_Si_bridges": 41, "oxygens_on_one_Si": 14, "O_O_bonds": 0}, "structure_from_the_learned_potentials": {"cell_angstrom": [10.5, 10.5, 29.0], "elements": "O O Si O Si O Si O O O O Si O Si O O Si O O O O O O Si O O O O Si O O O Si Si Si O O Si O O Si O Si O O Si Si O O Si O Si Si O Si Si O O O O O O O O O O O Si O O Si Si Hf O O Hf O Hf Hf O O O O O O Hf O Hf O O O O O Hf Hf O Hf Hf O O Hf Hf O O Hf Hf Hf O O Hf O Hf O O O O O O Hf Hf O O O Hf O Hf O O O O O O O O O O O O Hf O O O Hf Hf O Bi O O Bi O O Zr O Bi Bi Zr O O Zr Zr O O O O O O", "tags": "1110001100010010101011111100111101111010010011000101000010111001101101012222221122122222112122221221112112112121112222121212112111211111211211211111111111111111111111", "positions_angstrom": [[6.593, 2.822, 10.217], [0.678, 3.936, 10.725], [10.342, 3.596, 12.13], [10.055, 2.446, 8.849], [4.059, 4.326, 5.899], [10.076, 6.903, 7.691], [2.153, 6.933, 10.568], [7.466, 1.673, 12.524], [9.13, 8.247, 5.812], [6.52, 6.773, 7.654], [8.006, 0.011, 5.744], [4.341, 9.18, 10.401], [5.602, 4.932, 5.833], [1.937, 6.441, 5.591], [0.923, 7.326, 9.621], [5.473, 0.71, 6.482], [7.483, 4.959, 12.157], [7.048, 4.171, 7.886], [7.314, 6.012, 13.372], [9.766, 10.467, 7.597], [9.015, 0.141, 9.983], [5.583, 8.309, 9.782], [4.083, 0.171, 9.82], [3.182, 1.447, 9.352], [5.161, 4.997, 9.4], [8.921, 4.286, 12.281], [3.003, 5.303, 5.053], [2.064, 6.485, 7.216], [0.491, 8.1, 12.838], [2.992, 3.053, 14.78], [3.569, 3.006, 9.603], [2.768, 5.546, 9.951], [3.913, 1.186, 6.326], [8.768, 9.186, 10.738], [6.602, 4.281, 9.488], [4.474, 9.358, 12.01], [1.586, 7.069, 12.096], [9.46, 9.825, 6.107], [7.368, 5.308, 10.544], [7.665, 1.368, 7.939], [1.809, 9.397, 5.849], [8.154, 8.073, 9.66], [6.841, 5.403, 6.831], [6.835, 9.361, 7.858], [10.11, 8.736, 11.597], [0.472, 2.376, 10.231], [6.793, 7.977, 8.713], [0.389, 10.054, 5.323], [3.007, 0.001, 5.616], [6.206, 1.915, 16.351], [3.948, 2.685, 5.607], [3.672, 4.53, 9.034], [1.074, 7.456, 8.052], [0.328, 6.162, 5.286], [9.141, 1.09, 8.613], [9.542, 6.713, 6.164], [1.349, 8.155, 16.053], [3.537, 4.511, 7.38], [7.494, 1.08, 15.818], [4.864, 1.764, 12.031], [0.615, 3.91, 13.463], [3.166, 1.264, 7.771], [1.465, 8.93, 7.412], [1.697, 1.35, 10.002], [3.137, 8.154, 10.213], [2.218, 7.992, 5.087], [1.724, 0.283, 16.072], [6.279, 2.465, 11.813], [8.254, 5.712, 6.051], [10.224, 2.006, 11.663], [6.946, 0.243, 6.988], [1.909, 9.404, 15.185], [9.948, 8.79, 23.509], [2.945, 2.293, 21.941], [8.194, 4.697, 23.936], [8.197, 0.883, 22.421], [9.943, 2.295, 21.938], [4.696, 0.883, 22.424], [4.789, 5.046, 18.649], [8.198, 1.627, 20.198], [2.945, 7.541, 21.924], [1.197, 9.935, 23.941], [8.25, 6.386, 20.254], [8.2, 9.939, 23.942], [9.947, 5.014, 22.122], [6.447, 8.792, 23.513], [6.445, 10.268, 22.132], [1.198, 6.129, 22.404], [10.151, 7.36, 14.006], [1.396, 3.609, 19.645], [4.693, 9.938, 23.947], [4.662, 8.891, 20.12], [9.952, 7.541, 21.922], [2.947, 3.546, 23.522], [6.446, 3.55, 23.517], [8.194, 2.253, 23.893], [3.044, 2.482, 19.813], [9.945, 3.547, 23.52], [9.948, 10.268, 22.126], [4.679, 3.649, 20.257], [4.647, 10.198, 18.614], [9.926, 7.438, 16.064], [4.698, 2.251, 23.898], [2.851, 6.151, 18.148], [6.514, 7.951, 19.84], [1.197, 0.882, 22.42], [8.113, 5.454, 18.404], [1.154, 6.367, 20.165], [1.196, 7.493, 23.88], [9.985, 7.861, 19.797], [1.197, 4.691, 23.938], [0.924, 5.073, 18.234], [1.435, 3.52, 16.863], [6.119, 1.476, 17.988], [6.447, 5.014, 22.116], [8.199, 7.499, 23.875], [6.442, 2.294, 21.937], [2.948, 5.011, 22.124], [2.904, 7.593, 19.75], [8.197, 6.132, 22.402], [6.263, 9.202, 18.107], [4.698, 4.696, 23.938], [6.384, 3.446, 15.864], [2.946, 8.79, 23.512], [1.258, 1.097, 20.274], [10.113, 2.349, 19.756], [1.192, 2.248, 23.894], [6.358, 6.532, 18.484], [1.274, 8.934, 19.96], [10.217, 8.971, 17.937], [6.448, 7.544, 21.923], [2.958, 0.968, 18.342], [9.882, 6.575, 18.21], [6.139, 9.953, 14.006], [6.703, 4.032, 18.723], [8.268, 8.944, 19.833], [4.7, 7.498, 23.875], [4.52, 6.331, 20.257], [6.341, 2.416, 19.831], [2.946, 10.266, 22.128], [8.566, 8.911, 15.857], [4.764, 1.274, 15.897], [4.697, 6.13, 22.403], [1.227, 10.269, 18.415], [7.68, 9.34, 11.948], [8.268, 10.166, 17.566], [0.426, 5.617, 16.253], [10.27, 1.138, 18.203], [4.254, 0.484, 13.583], [3.16, 8.862, 18.047], [4.766, 1.054, 20.231], [1.63, 4.546, 14.988], [3.496, 9.051, 15.065], [8.149, 0.198, 13.803], [6.041, 8.056, 12.939], [3.693, 7.193, 16.084], [6.251, 3.953, 12.517], [4.898, 5.552, 16.639], [6.474, 5.424, 15.317], [2.882, 2.149, 16.484], [8.071, 5.948, 16.372], [3.764, 3.332, 17.994], [9.567, 4.035, 18.734], [2.825, 6.103, 14.79], [1.261, 9.354, 13.658], [5.468, 7.206, 14.934]]}, "structure_after_r2SCAN": {"cell_angstrom": [10.5, 10.5, 29.0], "elements": "O O Si O Si O Si O O O O Si O Si O O Si O O O O O O Si O O O O Si O O O Si Si Si O O Si O O Si O Si O O Si Si O O Si O Si Si O Si Si O O O O O O O O O O O Si O O Si Si Hf O O Hf O Hf Hf O O O O O O Hf O Hf O O O O O Hf Hf O Hf Hf O O Hf Hf O O Hf Hf Hf O O Hf O Hf O O O O O O Hf Hf O O O Hf O Hf O O O O O O O O O O O O Hf O O O Hf Hf O Bi O O Bi O O Zr O Bi Bi Zr O O Zr Zr O O O O O O", "tags": "1110001100010010101011111100111101111010010011000101000010111001101101012222221122122222112122221221112112112121112222121212112111211111211211211111111111111111111111", "positions_angstrom": [[6.865, 2.924, 10.252], [0.883, 3.897, 10.619], [10.514, 3.662, 12.019], [10.055, 2.446, 8.849], [4.059, 4.326, 5.899], [10.076, 6.903, 7.691], [2.278, 7.007, 10.468], [7.69, 1.8, 12.6], [9.13, 8.247, 5.812], [6.52, 6.773, 7.654], [8.006, 0.011, 5.744], [4.399, 9.248, 10.34], [5.602, 4.932, 5.833], [1.937, 6.441, 5.591], [0.96, 7.304, 9.616], [5.473, 0.71, 6.482], [7.724, 5.148, 12.005], [7.048, 4.171, 7.886], [7.604, 6.258, 13.164], [9.766, 10.467, 7.597], [9.054, 0.147, 9.978], [5.624, 8.304, 9.801], [4.217, 0.252, 9.774], [3.23, 1.463, 9.338], [5.214, 4.953, 9.435], [9.174, 4.503, 12.044], [3.003, 5.303, 5.053], [2.064, 6.485, 7.216], [0.683, 8.151, 12.692], [3.288, 2.982, 14.453], [3.584, 3.018, 9.602], [2.883, 5.616, 9.902], [3.913, 1.186, 6.326], [8.845, 9.152, 10.653], [6.694, 4.335, 9.477], [4.523, 9.443, 11.929], [1.804, 7.135, 12.011], [9.46, 9.825, 6.107], [7.449, 5.461, 10.42], [7.665, 1.368, 7.939], [1.809, 9.397, 5.849], [8.214, 8.07, 9.575], [6.841, 5.403, 6.831], [6.835, 9.361, 7.858], [10.22, 8.755, 11.499], [0.541, 2.353, 10.173], [6.793, 7.977, 8.713], [0.389, 10.054, 5.323], [3.007, 0.001, 5.616], [6.664, 1.978, 16.097], [3.948, 2.685, 5.607], [3.725, 4.531, 9.024], [1.074, 7.456, 8.052], [0.328, 6.162, 5.286], [9.141, 1.09, 8.613], [9.542, 6.713, 6.164], [1.736, 8.154, 15.841], [3.537, 4.511, 7.38], [7.929, 1.102, 15.587], [5.112, 1.932, 11.964], [0.763, 3.916, 13.375], [3.166, 1.264, 7.771], [1.465, 8.93, 7.412], [1.741, 1.294, 9.968], [3.158, 8.286, 10.041], [2.218, 7.992, 5.087], [2.169, 0.258, 15.826], [6.55, 2.599, 11.843], [8.254, 5.712, 6.051], [10.29, 2.066, 11.618], [6.946, 0.243, 6.988], [2.265, 9.376, 14.925], [10.457, 8.745, 23.203], [3.454, 2.248, 21.634], [8.702, 4.652, 23.63], [8.706, 0.838, 22.114], [10.452, 2.25, 21.631], [5.204, 0.838, 22.118], [5.293, 5.003, 18.354], [8.709, 1.605, 19.875], [3.454, 7.496, 21.618], [1.705, 9.89, 23.635], [8.724, 6.337, 19.957], [8.708, 9.894, 23.635], [10.456, 4.968, 21.815], [6.956, 8.746, 23.207], [6.954, 10.222, 21.825], [1.707, 6.083, 22.098], [10.41, 7.346, 13.846], [1.898, 3.576, 19.358], [5.202, 9.893, 23.64], [5.136, 8.863, 19.824], [10.46, 7.496, 21.615], [3.456, 3.501, 23.216], [6.955, 3.504, 23.211], [8.703, 2.208, 23.587], [3.538, 2.442, 19.518], [10.454, 3.502, 23.213], [10.457, 10.222, 21.819], [5.172, 3.611, 19.966], [5.139, 10.169, 18.319], [10.293, 7.433, 15.863], [5.207, 2.206, 23.591], [3.33, 6.151, 17.874], [6.989, 7.901, 19.54], [1.706, 0.837, 22.113], [8.609, 5.419, 18.119], [1.651, 6.331, 19.879], [1.705, 7.447, 23.573], [10.465, 7.861, 19.532], [1.706, 4.646, 23.631], [1.407, 5.083, 17.983], [1.91, 3.556, 16.599], [6.542, 1.48, 17.707], [6.955, 4.969, 21.81], [8.708, 7.454, 23.569], [6.951, 2.248, 21.63], [3.457, 4.966, 21.817], [3.407, 7.571, 19.457], [8.706, 6.086, 22.096], [6.779, 9.207, 17.854], [5.207, 4.65, 23.631], [6.92, 3.511, 15.683], [3.455, 8.744, 23.205], [1.758, 1.051, 19.969], [10.628, 2.33, 19.444], [1.701, 2.203, 23.588], [6.85, 6.506, 18.145], [1.794, 8.895, 19.642], [10.636, 9.0, 17.715], [6.957, 7.499, 21.617], [3.454, 0.936, 18.039], [10.352, 6.576, 17.961], [6.358, 10.02, 13.859], [7.207, 4.008, 18.468], [8.738, 8.9, 19.611], [5.209, 7.453, 23.569], [5.051, 6.307, 19.948], [6.837, 2.385, 19.547], [3.455, 10.221, 21.822], [8.99, 8.971, 15.648], [5.211, 1.423, 15.594], [5.206, 6.085, 22.096], [1.718, 10.242, 18.096], [7.758, 9.274, 11.853], [8.732, 10.227, 17.331], [0.912, 5.65, 16.028], [10.825, 1.17, 17.867], [4.498, 0.612, 13.452], [3.687, 8.812, 17.712], [5.265, 1.014, 19.938], [2.024, 4.557, 14.716], [3.831, 8.982, 14.726], [8.421, 0.157, 13.623], [6.091, 8.115, 12.869], [4.061, 7.187, 15.886], [6.566, 4.108, 12.536], [5.288, 5.48, 16.352], [6.9, 5.49, 15.097], [3.297, 2.165, 16.218], [8.563, 5.969, 16.101], [4.227, 3.313, 17.715], [10.071, 4.017, 18.439], [3.276, 6.076, 14.536], [1.47, 9.401, 13.477], [5.911, 7.317, 14.919]]}, "run_times": ["melt and quench of 2 cells with the learned potential PET-MAD, 64 runs (166 atoms): 2,964 to 5,564 s each on 4 vCPUs (AMD EPYC).", "r²SCAN relaxation, 128 runs (166 atoms): 110 to 725 s each on 16 vCPUs (AMD EPYC, Intel Xeon).", "HSE06 single point, 4 runs (166 atoms): 494 to 808 s each on 16 vCPUs (AMD EPYC, Intel Xeon)."]}